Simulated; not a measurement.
{"material": "amorphous Si₀.₆Al₀.₄O₁.₈ on monolayer MoSe₂", "family": "amorphous insulators on monolayer channels", "design": {"channel": "MoSe2", "host": "Si", "guest": "Al", "share": 0.4, "nitrogen": 0}, "what": "one cell of amorphous Si₀.₆Al₀.₄O₁.₈", "formula": "Al16O72Si24", "method": "Quenched from the melt with the learned potential PET-MAD, which also gave the vibrations, and relaxed with its cell in r²SCAN (our DFT code). The gap with vibrations is from one snapshot, so its difference from the gap at rest is noisy. A gap is at Γ. It passes over one filled level for every 20 anions, and up to as many empty ones that are spread over fewer than ten atoms. The optical permittivity is from r²SCAN in VASP.", "check_against_measurements": {"summary": "This method failed its check, against 20 barriers for holes by photoemission on MoS₂ and WS₂ of one or more layers. A change of insulator was 1.31 eV off (root mean square), where 0.5 was allowed and predicting no change gives 1.28. The values were 1.0 eV off, and the worst, one each of TiO₂ and ZnO, 2.5 eV. Three changes of channel on silica were 0.95 eV off, against 0.57. Six conduction edges by internal photoemission were from 0.4 eV too low to 1.4 eV too high. These figures are from before hydrogen was tethered to the anions in the melt. The channel's gap, which the barrier for electrons subtracts, is unchecked, as are the density, the permittivity and the bonds.", "properties": {}}, "caveats": ["By our own rule, a cell is partly crystallised if its cations' strongest Bragg peak is over half a perfect crystal's. Glassy ones have 0.15 to 0.4 of it, and some lie between.", "The hybrid's gaps of these glasses can miss those of real films by about 2 eV either way. Silica's is 9.9 eV against a measured 8.9 (Afanas'ev and Stesmans, 2000)."], "quench_ps": 13.8, "partly_crystallised": false, "density_g_cm3": 2.361, "optical_permittivity_zz": 2.245, "gap_ev": {"r2scan": 5.086, "hse06": 6.182, "dielectric_dependent_pbe0": 8.949, "dielectric_dependent_pbe0_with_vibrations": 8.727}, "cations": {"Al": {"anions_around": 4.0, "median_bond_angstrom": 1.781}, "Si": {"anions_around": 4.0, "median_bond_angstrom": 1.618}}, "largest_force_left_ev_angstrom": 0.038, "structure_from_learned_potential": {"lattice_angstrom": [[11.677, 0.0, 0.0], [0.0, 11.677, 0.0], [0.0, 0.0, 11.677]], "sites_fractional": [["O", 0.9845, 0.7327, 0.498], ["O", 0.4902, 0.7254, 0.4491], ["O", 0.5037, 0.0993, 0.9692], ["Si", 0.8727, 0.1741, 0.8307], ["O", 0.1962, 0.4585, 0.9445], ["Si", 0.1414, 0.9317, 0.0147], ["Si", 0.7284, 0.3355, 0.9893], ["O", 0.6218, 0.8774, 0.5435], ["Si", 0.4691, 0.2357, 0.3051], ["O", 0.9634, 0.4442, 0.8654], ["O", 0.1529, 0.7686, 0.6431], ["O", 0.6068, 0.2892, 0.0386], ["O", 0.9519, 0.3244, 0.2934], ["O", 0.6663, 0.9491, 0.9697], ["O", 0.8268, 0.5281, 0.473], ["Si", 0.608, 0.8031, 0.4299], ["Al", 0.2456, 0.1964, 0.0645], ["Si", 0.7633, 0.9306, 0.872], ["O", 0.1218, 0.2935, 0.0456], ["Si", 0.5116, 0.4946, 0.2391], ["O", 0.5705, 0.7324, 0.1444], ["Al", 0.6042, 0.2182, 0.5651], ["Al", 0.7388, 0.5824, 0.3719], ["Si", 0.5302, 0.6461, 0.0418], ["O", 0.957, 0.7195, 0.2316], ["O", 0.0033, 0.537, 0.6414], ["O", 0.9304, 0.1296, 0.1346], ["O", 0.0017, 0.3418, 0.5241], ["Al", 0.025, 0.1679, 0.0355], ["O", 0.8421, 0.9021, 0.1467], ["O", 0.5489, 0.3361, 0.6262], ["O", 0.0362, 0.5307, 0.1243], ["Al", 0.9439, 0.5631, 0.7838], ["O", 0.15, 0.2677, 0.3763], ["O", 0.7515, 0.2257, 0.5005], ["O", 0.6253, 0.5203, 0.3065], ["Si", 0.5319, 0.9658, 0.9861], ["O", 0.4671, 0.3669, 0.268], ["Al", 0.2974, 0.5702, 0.5695], ["O", 0.8045, 0.6104, 0.7969], ["O", 0.8047, 0.0067, 0.5683], ["Al", 0.9708, 0.8163, 0.8423], ["O", 0.273, 0.7597, 0.8355], ["O", 0.4906, 0.9369, 0.116], ["O", 0.4344, 0.5279, 0.5901], ["Si", 0.9789, 0.584, 0.2354], ["Si", 0.9593, 0.8532, 0.1978], ["Al", 0.0921, 0.4147, 0.6166], ["Al", 0.194, 0.5134, 0.3645], ["O", 0.0522, 0.6763, 0.8283], ["O", 0.5814, 0.8837, 0.3176], ["O", 0.7327, 0.3248, 0.2936], ["Si", 0.0274, 0.8215, 0.5932], ["O", 0.0526, 0.9452, 0.5433], ["Si", 0.4997, 0.4509, 0.6859], ["Si", 0.6827, 0.973, 0.6231], ["O", 0.6139, 0.6498, 0.9319], ["O", 0.1557, 0.365, 0.7484], ["O", 0.6016, 0.0867, 0.6268], ["O", 0.412, 0.5762, 0.2874], ["O", 0.2694, 0.8806, 0.0213], ["O", 0.2219, 0.4583, 0.2302], ["O", 0.1854, 0.0474, 0.3801], ["O", 0.8875, 0.1981, 0.6978], ["Si", 0.4954, 0.2087, 0.0534], ["Al", 0.0488, 0.0095, 0.4153], ["O", 0.5209, 0.5199, 0.1015], ["O", 0.4024, 0.6899, 0.0023], ["O", 0.4978, 0.1668, 0.189], ["O", 0.1514, 0.0765, 0.0197], ["O", 0.9962, 0.2129, 0.8932], ["Si", 0.5074, 0.839, 0.2098], ["O", 0.5745, 0.2108, 0.4002], ["Al", 0.8652, 0.1395, 0.5647], ["O", 0.7745, 0.2465, 0.8952], ["Si", 0.2366, 0.1646, 0.3367], ["O", 0.3842, 0.794, 0.2651], ["O", 0.0737, 0.8802, 0.124], ["Si", 0.0163, 0.274, 0.4072], ["O", 0.8499, 0.0423, 0.8637], ["O", 0.965, 0.9495, 0.3051], ["O", 0.8235, 0.3501, 0.0934], ["O", 0.6038, 0.5241, 0.7419], ["Si", 0.6858, 0.5628, 0.8468], ["O", 0.3637, 0.1968, 0.3849], ["O", 0.4066, 0.421, 0.7856], ["Al", 0.2681, 0.455, 0.8114], ["O", 0.755, 0.0982, 0.3036], ["Si", 0.175, 0.7013, 0.7602], ["O", 0.8492, 0.5207, 0.246], ["O", 0.2509, 0.1654, 0.203], ["O", 0.4565, 0.8851, 0.9008], ["O", 0.0444, 0.5557, 0.3598], ["O", 0.3706, 0.2609, 0.022], ["Si", 0.3514, 0.8032, 0.9401], ["Al", 0.954, 0.5894, 0.5036], ["Si", 0.8411, 0.3778, 0.2271], ["Al", 0.0752, 0.3558, 0.8855], ["O", 0.2771, 0.6444, 0.4307], ["Al", 0.1586, 0.4485, 0.0966], ["O", 0.709, 0.4561, 0.9317], ["O", 0.9676, 0.1441, 0.4437], ["O", 0.0774, 0.9022, 0.899], ["O", 0.6956, 0.9212, 0.7512], ["O", 0.2384, 0.5801, 0.7173], ["Si", 0.7133, 0.2098, 0.3655], ["Al", 0.8545, 0.0344, 0.2159], ["O", 0.7143, 0.7243, 0.3986], ["O", 0.1989, 0.4667, 0.5152], ["Si", 0.3921, 0.6911, 0.3589], ["O", 0.8416, 0.8255, 0.9097], ["O", 0.9433, 0.8304, 0.6998]]}, "structure_after_r2scan": {"lattice_angstrom": [[11.758, -0.173, 0.121], [-0.173, 11.857, -0.114], [0.121, -0.114, 11.393]], "sites_fractional": [["O", 0.996, 0.7391, 0.4822], ["O", 0.4828, 0.737, 0.4642], ["O", 0.5108, 0.0984, 0.9701], ["Si", 0.8741, 0.1805, 0.836], ["O", 0.1795, 0.4348, 0.9385], ["Si", 0.1393, 0.9329, 0.006], ["Si", 0.7257, 0.3414, 0.9834], ["O", 0.6236, 0.8821, 0.5535], ["Si", 0.4736, 0.2422, 0.3108], ["O", 0.95, 0.4457, 0.8406], ["O", 0.1515, 0.7692, 0.6429], ["O", 0.6029, 0.2961, 0.0325], ["O", 0.9524, 0.3209, 0.2822], ["O", 0.6681, 0.9509, 0.9836], ["O", 0.8257, 0.5449, 0.4684], ["Si", 0.6034, 0.8085, 0.4375], ["Al", 0.2484, 0.183, 0.0765], ["Si", 0.7677, 0.9391, 0.884], ["O", 0.1317, 0.2783, 0.0849], ["Si", 0.5131, 0.4977, 0.2386], ["O", 0.5668, 0.738, 0.145], ["Al", 0.6058, 0.2182, 0.5727], ["Al", 0.7368, 0.5906, 0.367], ["Si", 0.5224, 0.6513, 0.0417], ["O", 0.9612, 0.7133, 0.2235], ["O", 0.0041, 0.5428, 0.6263], ["O", 0.932, 0.1197, 0.1401], ["O", 0.0019, 0.3391, 0.5089], ["Al", 0.0293, 0.1697, 0.0449], ["O", 0.8387, 0.8922, 0.1621], ["O", 0.5437, 0.3327, 0.6302], ["O", 0.0415, 0.5198, 0.1171], ["Al", 0.9375, 0.5692, 0.7702], ["O", 0.1491, 0.2543, 0.3496], ["O", 0.7536, 0.2272, 0.5058], ["O", 0.6364, 0.5211, 0.2871], ["Si", 0.5335, 0.9676, 0.9909], ["O", 0.4722, 0.3709, 0.2729], ["Al", 0.2997, 0.5638, 0.5679], ["O", 0.8008, 0.6157, 0.7932], ["O", 0.807, 0.0127, 0.5698], ["Al", 0.9693, 0.812, 0.8409], ["O", 0.2756, 0.7582, 0.8317], ["O", 0.4853, 0.9388, 0.1222], ["O", 0.4334, 0.5201, 0.588], ["Si", 0.9823, 0.5797, 0.2268], ["Si", 0.9596, 0.848, 0.2], ["Al", 0.0858, 0.4193, 0.6012], ["Al", 0.1959, 0.521, 0.3596], ["O", 0.0502, 0.6738, 0.8291], ["O", 0.5771, 0.8874, 0.3247], ["O", 0.7347, 0.3215, 0.2954], ["Si", 0.0292, 0.819, 0.5917], ["O", 0.047, 0.9475, 0.558], ["Si", 0.495, 0.4476, 0.6873], ["Si", 0.6863, 0.9797, 0.6306], ["O", 0.6099, 0.6516, 0.931], ["O", 0.1466, 0.3669, 0.7302], ["O", 0.6075, 0.0906, 0.6372], ["O", 0.4243, 0.5773, 0.3065], ["O", 0.2667, 0.8862, 0.0164], ["O", 0.2309, 0.4662, 0.2251], ["O", 0.1914, 0.0486, 0.4068], ["O", 0.903, 0.1968, 0.7003], ["Si", 0.4973, 0.2085, 0.0544], ["Al", 0.0517, 0.0082, 0.4256], ["O", 0.5056, 0.5269, 0.0994], ["O", 0.3982, 0.6972, 0.0033], ["O", 0.5073, 0.1725, 0.1931], ["O", 0.1474, 0.0749, 0.0135], ["O", 0.993, 0.2278, 0.9062], ["Si", 0.5043, 0.8417, 0.2143], ["O", 0.5757, 0.2125, 0.4068], ["Al", 0.8678, 0.1445, 0.5634], ["O", 0.7695, 0.2549, 0.8824], ["Si", 0.2427, 0.1533, 0.3381], ["O", 0.3825, 0.7905, 0.2699], ["O", 0.0668, 0.8777, 0.1135], ["Si", 0.0191, 0.2669, 0.3912], ["O", 0.8522, 0.0536, 0.8798], ["O", 0.9739, 0.9448, 0.3097], ["O", 0.8218, 0.3469, 0.0868], ["O", 0.6001, 0.52, 0.7434], ["Si", 0.6832, 0.565, 0.8468], ["O", 0.3627, 0.2063, 0.3874], ["O", 0.397, 0.4209, 0.7874], ["Al", 0.258, 0.4497, 0.8043], ["O", 0.7551, 0.0957, 0.3091], ["Si", 0.1738, 0.7008, 0.7591], ["O", 0.8546, 0.5157, 0.2409], ["O", 0.2673, 0.1197, 0.2051], ["O", 0.4602, 0.8868, 0.9006], ["O", 0.047, 0.5571, 0.3538], ["O", 0.3712, 0.2517, 0.0293], ["Si", 0.3511, 0.8073, 0.9387], ["Al", 0.9574, 0.5992, 0.4906], ["Si", 0.8417, 0.3756, 0.2235], ["Al", 0.0587, 0.3626, 0.8628], ["O", 0.2751, 0.647, 0.4363], ["Al", 0.1579, 0.4307, 0.0995], ["O", 0.7106, 0.4639, 0.9346], ["O", 0.9689, 0.1407, 0.4375], ["O", 0.0818, 0.8991, 0.8848], ["O", 0.702, 0.9313, 0.7608], ["O", 0.2335, 0.5787, 0.7158], ["Si", 0.7141, 0.2085, 0.3679], ["Al", 0.8573, 0.0265, 0.2261], ["O", 0.7027, 0.727, 0.3985], ["O", 0.2008, 0.464, 0.5056], ["Si", 0.3927, 0.6945, 0.368], ["O", 0.8456, 0.8372, 0.9157], ["O", 0.9369, 0.8059, 0.6955]]}, "run_times": ["r²SCAN and HSE06 on the channel in our DFT code, 2 runs (3 to 12 atoms): 10 to 58 s each on 16 vCPUs (AMD EPYC).", "melt, quench and vibrations of the glass with PET-MAD, 6 runs (112 atoms): 2,626 to 3,510 s each on 4 vCPUs (AMD EPYC).", "r²SCAN relaxation of the glass in our DFT code, 6 runs (112 atoms): 91 to 248 s each on 16 vCPUs (AMD EPYC, Intel Xeon).", "levels of the glass in our DFT code, once with HSE06 and twice with dielectric-dependent PBE0, 6 runs (112 atoms): 170 to 353 s each on 16 vCPUs (AMD EPYC, Intel Xeon).", "melt and quench of the film with PET-MAD, 16 runs (152 atoms): 1,633 to 2,027 s each on 4 vCPUs (AMD EPYC).", "relaxation of the sheet on the film with PET-MAD and D3, 16 runs (188 atoms): 135 to 854 s each on 4 vCPUs (AMD EPYC, Intel Xeon).", "r²SCAN+rVV10 relaxation of the stack in our DFT code, 16 runs (188 atoms): 65 to 359 s each on 16 vCPUs (AMD EPYC, Intel Xeon)."]}